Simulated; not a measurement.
{"property": "migration barrier, by several methods", "host": "Ga2O3", "host_structure": "β-phase", "defect": "interstitial Ag", "charge": 1, "unpaired_electrons": 0, "definition": "The highest point of the lowest path that was found on which the guest can travel without end in at least one direction, counted from the defect's lowest form (a form is a relaxed local minimum), at a fixed charge and spin. As for diffusion in equilibrium, the path needn't pass through that form, though a guest that starts there has to get out of it first. The guest may take a host atom's site while that atom stays beside it (within 3.3 Å for the lowest form, unless the path has a lower one, and about 4.5 Å on the way, or 0.3 Å more in the larger cell). It leaves out the energy to form the defect, and any trapping at others. That path is r²SCAN's, for travel along [0 1 0]. A rough first look in r²SCAN tried the charges +2, +1 and 0. This one was taken as the lowest of those over part of the gap. It needn't be the stable one at a given Fermi level.", "in_every_method": "The structures are r²SCAN's, in fixed supercells on the host's r²SCAN lattice, and the other methods' values are at those. A method shares the doubts of those that it builds on. There is no zero-point, thermal or spin–orbit term, and the two functionals have no added dispersion term. The values are for supercells with no spin polarisation, and a state with opposite moments on two parts of the defect can be lower. A charged cell has a uniform background, and no correction, which would nearly cancel in a barrier.", "check_against_measurements": "The only measured barriers of interstitials in oxides were of H, Li and He in TiO₂, SnO₂ and In₂O₃. The methods agreed far better with each other than with those. The search can miss a lower form or path, which no later method would mend, and a measured barrier can include trapping or be along a harder direction.", "methods": [{"method": "r²SCAN", "program": "dft", "how": "Plane-wave PAW DFT, on the host's r²SCAN lattice, with the supercell fixed and all atoms free. Forms were relaxed from many starts and joined by climbing-image elastic bands, in r²SCAN at 420 eV, in 90 sites with one mean-value k-point. The search then went on from its low forms and hops in 240 sites with one mean-value k-point. In all it took 95 relaxations and 55 bands in r²SCAN. r²SCAN's barrier is from single points on the deciding structures, at 520 eV with 2×2×2 k-points. Those runs were made earlier, and aren't among the times below.", "known_error": "It missed 5 measured barriers in oxides by 0.42 eV on average (at worst 1.16 too low).", "barrier_eV": 0.1}, {"method": "HSE06", "program": "dft", "how": "r²SCAN's value, plus the change from r²SCAN to HSE06 in self-consistent single points, in 90 sites at 520 eV with one mean-value k-point.", "known_error": "It missed 5 measured barriers in oxides by 0.44 eV on average (at worst 1.17 too low).", "barrier_eV": 0.08}, {"method": "RPA+ on r²SCAN's orbitals", "program": "dft", "how": "r²SCAN's value, plus the change from r²SCAN to exact exchange with random-phase correlation and a local short-range correction, evaluated once on r²SCAN's orbitals. That is for the whole cell of 90 sites at 500 eV, without the cores' correlation, at the one k-point (½, ½, 0).", "known_error": "It missed 5 measured barriers in oxides by 0.47 eV on average (at worst 1.16 too low). Another k-point moved its change by up to 0.24 eV in a test with a small gap, and by 0.03 or less in four others.", "barrier_eV": 0.06, "each_run_with_its_scf": ["22.6 minutes on 32 vCPUs, with 25 GiB", "22.5 minutes on 32 vCPUs, with 24 GiB"]}, {"method": "RPA+ on HSE06's orbitals", "program": "dft", "how": "HSE06's value, plus the change from HSE06 to exact exchange with random-phase correlation and a local short-range correction, evaluated once on HSE06's orbitals. That is for the whole cell of 90 sites at 500 eV, without the cores' correlation, at the one k-point (½, ½, 0).", "known_error": "It missed 5 measured barriers in oxides by 0.47 eV on average (at worst 1.16 too low). Other k-points moved its change by up to 0.05 eV in five hops in Si and Ge.", "barrier_eV": 0.06, "each_run_with_its_scf": ["29.4 minutes on 32 vCPUs, with 35 GiB", "27.5 minutes on 32 vCPUs, with 35 GiB"]}, {"method": "CCSD(T) embedded in RPA+", "program": "dft", "how": "The value in RPA+ on HSE06's orbitals, plus the change when coupled cluster with singles, doubles and perturbative triples replaces it for 62 electrons on and around 1 Ag, 3 O and 2 Ga, in the same cell and at the same k-point. It keeps about 8 to 11 virtual natural orbitals for each occupied one, with an MP2 correction for more. The rest of the crystal stays in RPA+.", "known_error": "It missed 5 measured barriers in oxides by 0.46 eV on average (at worst 1.13 too low). A larger region or more virtual orbitals moved it by up to 0.03 eV in five simple closed-shell hops.", "barrier_eV": 0.06, "each_run_with_its_scf_and_rpa": ["59.7 minutes on 32 vCPUs, with 41 GiB", "46.2 minutes on 32 vCPUs, with 40 GiB"]}], "warnings_in_those_runs": {"correlation_precision": "With these settings, the correlated method runs partly below double precision."}, "structures": {"about": "r²SCAN's places in the smaller cell, in Å, of the atoms near the change, at the minimum and then at the saddle, where like atoms are paired by nearness. The saddle needn't lie beside the minimum, so the arrows needn't show a single hop, and an atom's periodic image may be nearer to the guest than the place that is shown. A star marks CCSD(T)'s region.", "unit_cell_ang": [[12.255, 0.0, 0.0], [0.0, 3.039, 0.0], [-1.386, 0.0, 5.64]], "supercell_ang": [[0.0, -9.117, 0.0], [7.513, -4.558, -5.64], [10.869, 0.0, 5.64]], "atoms": ["Ag* 0.00 0.00 0.00 → 0.10 0.73 0.15", "O* 1.71 -0.87 -0.57 → 1.47 -0.80 -0.60", "O* -1.71 0.86 0.57 → -1.88 0.76 0.62", "O* 1.27 2.23 -0.64 → 1.45 2.31 -0.60", "Ga* 1.93 -0.84 1.37 → 1.83 -0.82 1.26", "Ga* -1.93 0.83 -1.37 → -1.94 0.76 -1.34", "Ga 1.70 2.25 1.16 → 1.82 2.33 1.25", "Ga 1.72 0.79 -1.90 → 1.73 0.76 -1.91", "O -0.41 0.78 -2.49 → -0.41 0.76 -2.45", "O 0.40 -0.79 2.49 → 0.34 -0.75 2.42", "O -1.28 -2.24 0.64 → -1.24 -2.25 0.62", "Ga -1.72 -0.80 1.90 → -1.70 -0.81 1.84", "O 0.31 2.23 2.41 → 0.34 2.26 2.42", "Ga -1.63 2.34 1.80 → -1.70 2.32 1.84", "O 2.73 0.78 1.50 → 2.73 0.76 1.49", "Ga -1.70 -2.26 -1.16 → -1.68 -2.29 -1.16", "O -2.74 -0.78 -1.50 → -2.74 -0.84 -1.51", "O -0.31 -2.24 -2.41 → -0.32 -2.26 -2.44"]}, "run_times": ["r²SCAN single point, in the DFT code, 2 runs (91 atoms): 12 s each on 16 vCPUs (AMD EPYC).", "HSE06 single point, in the DFT code, 2 runs (91 atoms): 54 to 60 s each on 16 vCPUs (AMD EPYC).", "RPA+ single point on r²SCAN's orbitals, in the DFT code, 2 runs (91 atoms): 1,350 to 1,356 s each on 32 vCPUs (AMD EPYC).", "RPA+ single point on HSE06's orbitals, in the DFT code, 2 runs (91 atoms): 1,650 to 1,769 s each on 32 vCPUs (AMD EPYC).", "CCSD(T) within RPA+ single point on HSE06's orbitals, in the DFT code, 2 runs (91 atoms): 2,773 to 3,583 s each on 32 vCPUs (AMD EPYC)."]}